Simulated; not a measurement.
{"formula": "Cr(Se2O5)(SeO4)", "space_group": "Cc", "property": "band gap", "method": {"name": "HSE06, without phonons or spin–orbit coupling", "program": "dft", "known_error": "In our tests on 44 magnetic insulators of 3d metals, HSE06 missed the measured gap, mostly an edge of absorption, by 0.7 eV on average, and was usually too wide."}, "notes": ["The least direct gap is taken within one spin.", "HSE06 can hold up moments and open a false gap in a compound that is really a metal, as many with one d electron or a mixed valence are.", "Coordinates of k are in the reciprocal axes of the conventional cell.", "The remaining notes are on the crystal's structure and ground state.", "r²SCAN can choose the wrong magnetic order, or give one to a crystal that really has none."], "structure": {"cell": {"a": 13.767, "b": 7.737, "c": 9.07, "beta": 127.82}, "sites": [["Cr", "4a", 0, 0.243, 0], ["Se", "4a", 0.0759, 0.4597, 0.7878], ["Se", "4a", 0.2496, 0.0062, 0.2571], ["Se", "4a", 0.3708, 0.478, 0.6357], ["O", "4a", 0.0579, 0.4562, 0.9554], ["O", "4a", 0.0651, 0.324, 0.2461], ["O", "4a", 0.1479, 0.1517, 0.0837], ["O", "4a", 0.1858, 0.0917, 0.832], ["O", "4a", 0.2383, 0.4378, 0.9164], ["O", "4a", 0.3111, 0.1057, 0.6855], ["O", "4a", 0.351, 0.154, 0.4206], ["O", "4a", 0.4232, 0.3286, 0.2463], ["O", "4a", 0.4509, 0.4665, 0.5519]], "relaxed_in": "r²SCAN", "starting_structure": "a calculated one from the Alexandria database"}, "values": {"band_gap_eV": 1.69, "gap_type": "indirect", "valence_top_at": "zone-boundary point k = (1, 0, 0)", "conduction_bottom_at": "Γ", "least_direct_gap_eV": 1.87, "least_direct_gap_at": "Γ"}, "ground_state": {"method": "r²SCAN", "program": "dft", "energy_above_hull_meV_per_atom": 73, "band_gap_eV": 0.29, "magnetic_order": "ferromagnetic"}, "notes_on_the_results": {"notes": ["Both edges belong to the majority spin."]}, "run_times": {"this_property": ["HSE06 single point with band energies (26 atoms, 3×3×3 k-mesh, bands at 7 k-points, spin-polarised): 2.9 min on 16 vCPUs (AMD EPYC)."]}}